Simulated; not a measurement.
{"formula": "Li5ScPd6", "space_group": "Cmmm", "property": "optical response and colour of a metal", "method": {"name": "r²SCAN", "program": "dft", "known_error": "In our tests on 21 metals, its reflectance near 633 nm missed the measured one by 4 percentage points in the median, but by 19 to 28 in copper, TiN and AuAl₂, and in an earlier test by 38 in VN."}, "notes": ["The spectrum is that of independent particles, without local fields or spin–orbit coupling. The free electrons' damping isn't calculated, but taken as 0.1 eV. The transitions between bands are smeared by 0.1 eV, and their lifetimes, which would smooth peaks and dips, are left out.", "A reflectance is a flat surface's at normal incidence, and the colour is that of its mirror reflection in daylight. They and ε are means over polarisations. The film is free-standing and has that mean ε, and the sunlight is AM1.5G. The sphere is far smaller than the wavelength, and a value for a range is a mean over photon energy. The dip is the lowest clear local minimum from 390 to 750 nm, and its place is only rough.", "The lowest plasmon is taken as the first energy at which ε₁ rises through zero with an ε₂ under 2, or under 5 if that zero is sharp. The strongest peak of energy loss can lie far higher. Over 8 eV ε₁ often grazes zero, so the plasmon can be many eV wide, and another zero could have counted. Its energy hasn't been tested against measurement."], "values": {"unscreened_plasma_energy_of_free_electrons_eV": 5.82, "least_unscreened_plasma_energy_over_polarisations_eV": 5.15, "polarisation_of_plasmon_and_onset": "along a", "lowest_plasmon_eV": 8.57, "interband_onset_eV": null, "reflectance_percent": {"450 nm": 58, "550 nm": 64, "633 nm": 59, "650 nm": 59}, "permittivity_at_633_nm": {"ε1": -5.9, "ε2": 19}, "dip_in_reflectance": {"wavelength_nm": 650, "reflectance_percent": 59}, "interband_ε2": {"0.5 eV": 27, "0.75 eV": 29, "1 eV": 24, "1.25 eV": 21, "1.5 eV": 20, "2 eV": 19, "3 eV": 7.9, "5 eV": 4.7}, "plasmonic_quality_−ε1/ε2_at_633_nm": 0.31, "colour_CIELAB": {"L*": 83, "a*": -4, "b*": 4, "C*": 6}, "sunlight_absorbed_by_an_opaque_piece_percent": 34, "daylight_through_a_10_nm_film_percent": 25, "width_of_hyperbolic_range_eV": 0.0, "absorption_of_a_small_sphere_in_water_um2_per_um3": {"400 to 700 nm": 21, "700 to 1350 nm": 5.8}, "mean_interband_ε2_from_800_to_2500_nm": 25}, "structure": {"cell": {"a": 4.274, "b": 12.71, "c": 6.11}, "sites": [["Li", "2a", 0, 0, 0], ["Li", "4i", 0, 0.333, 0], ["Li", "4j", 0, 0.3302, 0.5], ["Sc", "2d", 0, 0, 0.5], ["Pd", "4l", 0, 0.5, 0.2382], ["Pd", "8n", 0, 0.169, 0.2447]], "relaxed_in": "r²SCAN", "starting_structure": "a calculated one from the Alexandria database"}, "ground_state": {"method": "r²SCAN", "program": "dft", "energy_above_hull_meV_per_atom": 0, "magnetic_order": "none"}, "notes_on_the_results": {"notes": ["The free electrons' plasma energy is 5.82 eV (6.3 along a, 5.2 along b and 5.9 along c). The plasmon is given for light polarised along a, where the crystal conducts best. With the transitions between bands, the lowest plasmon lies at 8.57 eV, where that polarisation's ε₁ rises through zero and ε₂, with the free electrons' part, is 1.1.", "For light polarised along a, the ε₂ of the transitions between bands is already over 1 at 0.3 eV, the lowest energy that is looked at, so no onset is given. A clear window, in which it stays under 1 just above the plasmon, is looked for only where the plasmon lies under 5 eV.", "At 633 nm, depending on the polarisation, it reflects 56% along a, 63% along b and 59% along c, a contrast of 7 points.", "The absorption of a small sphere of it in water has no strong, clear peak between 0.5 and 5 eV, but rises to 107 μm² per μm³ by 5 eV. The sphere's plasmon needs ε₁ near −3.5 and a small ε₂."]}, "run_times": {"this_property": ["r²SCAN single point with independent-particle optics (12 atoms, 360 k-points, 180-point k-mesh for the optics, 156 bands, k·p interpolation between the k-points): 4.5 min on 4 vCPUs (Intel Xeon)."]}}